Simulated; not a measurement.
{"formula": "Ca3LaB24", "space_group": "Cmmm", "property": "relaxed structure and formation energy", "method": {"name": "r²SCAN", "program": "dft", "known_error": "On alloys and other crystals with few anions or none in our tests, it missed measured formation enthalpies by 0.05 eV per atom and volumes by 1.5% on average. Its competing phases and elements may have used one too. Put on one zero, their energies agreed within 0.13 meV per atom in nine of ten, but about one magnetic run in fifty ended in another state."}, "notes": ["A learned potential took the relaxation's first steps, and DFT finished it. No distortion of lower symmetry was looked for, except any that an order of spins or orbitals brings, so the crystal may be unstable against one.", "The hull is built from a list of measured and predicted phases of these elements, in the same method. Most of those were relaxed by a learned potential and then loosely by DFT, which in a few left the potential's cell as it was.", "The states at the Fermi level are averaged over about 0.1 eV.", "A label such as Ca1 counts that element's sites, in the structure's order.", "Our list of phases has no other structure of this formula, so none was compared."], "values": {"formation_energy_eV_per_atom": -0.518, "energy_above_hull_meV_per_atom": 0, "cohesive_energy_eV_per_atom": 6.19, "band_gap_eV": 0.0, "states_at_fermi_level_per_eV_per_atom": 0.05, "unenhanced_sommerfeld_coefficient_mJ_per_K2_per_mol_of_atoms": 0.13, "density_g_per_cm3": 3.04, "volume_Å3_per_atom": 10.13, "magnetic_order": "none", "dimensions_of_bonding": 3, "is_polar": false, "nearest_neighbours_Å": {"B–B": 1.66, "Ca–B": 3.02, "La–B": 3.04}, "neighbours": {"Ca1 and Ca2": "24 B at 3.02 to 3.06 Å", "La": "24 B (16 at 3.04 and 8 at 3.05 Å)", "B1": "5 B (1 at 1.66 and 4 at 1.75 Å) and 4 Ca (2 at 3.02 and 2 at 3.04 Å)", "B2": "5 B (1 at 1.67 and 4 at 1.75 Å), 2 La at 3.04 Å and 2 Ca at 3.06 Å", "B3, B4 and B5": "5 B at 1.67 to 1.75 Å, 3 Ca at 3.02 to 3.06 Å and 1 La at 3.04 to 3.05 Å"}, "lowest_mixture_of_other_formulas": [{"formula": "CaB6", "space_group": "Pm-3m", "share_of_atoms": 0.5, "formation_energy_eV_per_atom": -0.477, "structure_is_from": "the Materials Project"}, {"formula": "CaLaB12", "space_group": "P4/mmm", "share_of_atoms": 0.5, "formation_energy_eV_per_atom": -0.554, "structure_is_by_analogy": true}], "energy_above_that_mixture_meV_per_atom": -3}, "structure": {"cell": {"a": 8.277, "b": 11.699, "c": 5.856}, "sites": [["Ca", "2a", 0, 0, 0], ["Ca", "4j", 0, 0.2482, 0.5], ["La", "2b", 0.5, 0, 0], ["B", "4h", 0.1004, 0, 0.5], ["B", "4h", 0.3991, 0, 0.5], ["B", "8p", 0.1007, 0.2498, 0], ["B", "16r", 0.2496, 0.0748, 0.351], ["B", "16r", 0.2498, 0.1754, 0.1496]], "relaxed_in": "r²SCAN", "before_relaxation": {"source": "a guess, made by putting other elements into another crystal's structure, and relaxing or resizing it with learned potentials", "space_group": "Cmmm", "cell": {"a": 8.294, "b": 11.755, "c": 5.85}, "sites": [["Ca", "2a", 0, 0, 0], ["Ca", "4j", 0, 0.2483, 0.5], ["La", "2b", 0.5, 0, 0], ["B", "4h", 0.1006, 0, 0.5], ["B", "4h", 0.3987, 0, 0.5], ["B", "8p", 0.101, 0.2494, 0], ["B", "16r", 0.2491, 0.0747, 0.3514], ["B", "16r", 0.2494, 0.1759, 0.1499]]}}, "notes_on_the_results": {"notes": ["The formation energy is relative to fcc Ca, double hcp La and α-rhombohedral B.", "The relaxed crystal is itself among the listed phases, one built by analogy with a form of LaSm₃B₂₄.", "No moments survive from a start with parallel spins."]}, "run_times": {"relaxation_and_ground_state": ["The learned potential PET-MAD, first guess at the structure, which DFT may not use (28 atoms): 13 s on 4 vCPUs (Intel Xeon).", "r²SCAN single point (28 atoms, 36 k-points, spin-polarised): 18 s on 4 vCPUs (AMD EPYC).", "r²SCAN single point, 3 runs (28 atoms): from 8 s (120 k-points, light settings) to 16 s (288 k-points) on 16 vCPUs (AMD EPYC), summing to 34 s.", "r²SCAN relaxation (28 atoms, 160 k-points, 6 steps): 16 s on 16 vCPUs (AMD EPYC).", "r²SCAN single point with band energies (28 atoms, 180 k-points, bands at 137 k-points): 25 s on 16 vCPUs (AMD EPYC).", "Together these used 22 vCPU-minutes."]}}